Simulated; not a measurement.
{"material": "HfO2 with La on 12.5% of the cation sites and compensating vacancies on 3.12% of the O sites, as a (111) film at 0% biaxial strain", "series": ["HfO2 with 2n La on cation sites and n anion vacancies, in a cell of 32 formula units, as a (111) film at 0% strain: the number n changes", "Fluorite oxides with 4 La on cation sites and 2 anion vacancies, in a cell of 32 formula units, as a (111) film at 0% strain: the host changes", "HfO2 with 4 X on cation sites and 2 anion vacancies, in a cell of 32 formula units, as a (111) film at 0% strain: the element X changes", "HfO2 with 4 La on cation sites and 2 anion vacancies, in a cell of 32 formula units, as a (111) film: the strain changes"], "method": "Plane-wave PAW DFT in our DFT code, with static nuclei, in a neutral periodic cell of 32 formula units, Hf28La4O62. Structures were searched with the learned potential PET-MAD, which also proposed the steps, and relaxed on r²SCAN+rVV10's forces at the k-point (¼, ¼, ¼). Values in r²SCAN, PBEsol and LDA are each relaxed again in that functional, on its own lattice, and HSE06's are single points on the r²SCAN+rVV10 structures. Energies, gaps and charges are taken on four k-points that include Γ, after a search for lower electronic states, which also tries spin in the main method, and in the others if the gap is narrow. A gap is between the last filled and the first empty level there, a defect's included. The smooth cutoff is centred at 570 eV, or 510 eV in HSE06. The film is a bulk cell with no surfaces, whose plane is held at this strain from the same composition's stress-free polar phase (positive is tensile). It can stretch and shear out of that plane. The polar phase's long axis is a, its polar and spacer layers alternate along b, and its polar axis is c. Space groups are those of the pure oxides. Each phase was tested for a plateau by relaxing its atoms further, towards 0.001 eV/Å, and then its cell if they moved, and any fall of over 0.5 meV per formula unit was kept. The cations are in one fixed quasi-random arrangement. Coordinations are Hoppe's effective ones, with their weighted bond lengths. PET-MAD tried each compensating vacancy or guest anion on each site in turn, separately in each stress-free phase. With several such vacancies that reaches only a few of their arrangements, so a phase's lowest one may lie several to tens of meV per formula unit under the one that is given. The search for the tetragonal phase leans against forms in which Hf and Zr lose their eighth bond, and of two searches for a sevenfold phase, one that keeps it whole is preferred to one that half collapses. Each rival phase is clamped to the same plane, in the lowest of the orientations that fit it best. The polar phase has the film's named orientation, and is listed again in its own lowest one, which is the fair match for its rivals. Lattices are in the first one's axes. The orientations that are tried follow the pure phase's shape and symmetry, so with dopants or vacancies an untried one can lie lower. Only a second search, over more orientations, found the monoclinic phase. The first search's cell distorted past our own limits for counting it as that phase, and ended 70.7 meV per formula unit lower in r²SCAN+rVV10. The other methods keep the main one's orientations, which needn't be their lowest, as the functionals differ in how far they favour a denser one. A phase that wasn't found may last in an orientation that fits less well. Two cells' levels are lined up by the mean electrostatic potential at their O atoms. There is no vibrational, surface or interface energy.", "known_errors": ["The checks against measurements give mean differences, for r²SCAN+rVV10 unless another method is named. Our marks were set beforehand. A value's is in brackets, and changes between compositions or stresses have to be within 50% of their size, with 80% going the right way.", "The polar phase's lattice constants, against measured ones of HfO2 with Ce, Y or Zr and of ZrO2: 0.6% off on 16 values (mark 1%). This met our marks.", "The HSE06 gap, against a film of Hf0.5Zr0.5O2: 6% too high on 1 value (mark 10%). This met our marks.", "The tetragonal phase's energy over the monoclinic's at 0 K, against the heats of that change in hot HfO2 and ZrO2: 28% too high on 2 values (mark 30%); the change is 98% off. This missed our marks.", "Whether the dopants with which one lab found a high remanent polarisation (Y, La, Sr, Ba, Nd, Sm and Er) favour polar over monoclinic HfO2, at 6.25%, more than those with a low one (Al, Ga, In, Mg, Co and Ni): 42 of 42 pairs go the right way. This met our marks. The order within either group wasn't tested.", "Which way HfO2's phases move with more Y, Sr, Ba, Mg or Ce, against experiment: 5 of 6 go the right way. This met our marks. The wrong one is Mg's.", "Other dopants weren't checked, nor the effects of vacancies or strain.", "VASP's r²SCAN+rVV10 differs by 6% on 23 energies (of 36 meV per formula unit on average).", "In undoped crystals, on 33 energies (of 47 meV per formula unit on average), the differences from the RPA are 6% for r²SCAN+rVV10, 33% for r²SCAN, 13% for PBEsol, 35% for LDA and 50% for HSE06.", "A doped cell's stress-free phases are searched twice, the second time harder. So a lower form may remain.", "Another quasi-random arrangement of the dopants changed 84 energies between phases by 24% on average, and 28 meV per formula unit at most."], "doubts": ["Some of these results are doubtful; see the notes after them."], "energy_over_the_polar_phase_meV_per_formula_unit": {"monoclinic (P2₁/c)": {"r²SCAN+rVV10": 86.3, "r²SCAN": 82.5, "PBEsol": 79.0, "LDA": 86.3, "HSE06": 94.5, "methods_agree_on_the_sign": "yes"}, "antipolar orthorhombic (Pbca)": {"r²SCAN+rVV10": -3.8, "r²SCAN": -0.7, "PBEsol": -1.4, "LDA": -2.6, "HSE06": 1.6, "methods_agree_on_the_sign": "too close to tell"}, "tetragonal (P4₂/nmc)": {"r²SCAN+rVV10": -14.4, "r²SCAN": -12.1, "PBEsol": -16.7, "LDA": -24.8, "HSE06": -16.4, "methods_agree_on_the_sign": "yes"}, "best-oriented polar": {"r²SCAN+rVV10": 0.0, "r²SCAN": 0.3, "PBEsol": -0.1, "LDA": -0.4, "HSE06": 0.0, "methods_agree_on_the_sign": "too close to tell"}}, "lowest_of_these": {"r²SCAN+rVV10": "tetragonal", "r²SCAN": "tetragonal", "PBEsol": "tetragonal", "LDA": "tetragonal", "HSE06": "tetragonal"}, "changes": {"from": "HfO2 with La on 12.5% of the cation sites and compensating vacancies on 3.12% of the O sites, stress-free", "the monoclinic (P2₁/c) phase's energy over that of the polar phase in the film's named orientation, in meV per formula unit": {"r²SCAN+rVV10": 88.8, "r²SCAN": 101.2, "PBEsol": 96.4, "LDA": 89.2, "HSE06": 123.9, "methods_agree_on_the_sign": "yes"}, "the antipolar orthorhombic (Pbca) phase's energy over that of the polar phase in the film's named orientation, in meV per formula unit": {"r²SCAN+rVV10": 0.2, "r²SCAN": 0.0, "PBEsol": 0.1, "LDA": 0.5, "HSE06": -1.1, "methods_agree_on_the_sign": "too close to tell"}, "the tetragonal (P4₂/nmc) phase's energy over that of the polar phase in the film's named orientation, in meV per formula unit": {"r²SCAN+rVV10": -1.4, "r²SCAN": -2.5, "PBEsol": -0.7, "LDA": 0.8, "HSE06": -1.3, "methods_agree_on_the_sign": "too close to tell", "note": "In the other case the tetragonal cell has lost many of its eighth bonds, and the tetragonal cell is closer to cubic than to tetragonal."}, "the polar phase's gap, in eV": {"r²SCAN+rVV10": 0.0, "r²SCAN": 0.0, "PBEsol": -0.01, "LDA": -0.01, "HSE06": 0.0, "methods_agree_on_the_sign": "too close to tell"}, "the polar phase's last filled and first empty levels, in eV": {"HSE06": [0.01, 0.0]}}, "phases": {"polar orthorhombic (Pca2₁)": {"search": "PET-MAD relaxed 25 starts, of which 25 kept this phase, and r²SCAN+rVV10 refined 2.", "r²SCAN+rVV10": {"a_b_c_A": [5.259, 5.092, 5.155], "angles_deg": [89.9, 90.0, 90.1], "volume_per_cation_site_A3": 34.52, "by_element": {"La": {"coordination": 7.4, "bond_A": 2.442, "bader_charge_e": 2.15}, "Hf": {"coordination": 6.4, "bond_A": 2.124, "bader_charge_e": 2.72}, "O": {"coordination": 3.2, "bond_A": 2.137, "bader_charge_e": -1.37}}, "mean_anion_shifts_from_fluorite_A": {"tetragonal_along_a": 0.314, "polar_along_c": 0.217, "antipolar_along_c": 0.221}, "mean_stress_in_the_plane_GPa": 0.0, "rms_shift_from_the_pure_phase_A": 0.34}, "r²SCAN": {"a_b_c_A": [5.278, 5.107, 5.167], "angles_deg": [89.9, 90.0, 90.1]}, "PBEsol": {"a_b_c_A": [5.25, 5.089, 5.152], "angles_deg": [89.9, 90.0, 90.1]}, "LDA": {"a_b_c_A": [5.199, 5.046, 5.112], "angles_deg": [89.9, 90.0, 90.2]}, "gap_eV": {"r²SCAN+rVV10": 4.49, "r²SCAN": 4.52, "PBEsol": 3.97, "LDA": 3.91, "HSE06": 5.64}, "lowest_sites_found": [{"what": "anion vacancy", "bonded_sites": ["Hf", "Hf", "La"], "nearest_dopant_A": 2.0, "nearest_vacancy_A": 6.0}, {"what": "anion vacancy", "bonded_sites": ["Hf", "Hf", "Hf", "Hf"], "nearest_dopant_A": 4.1, "nearest_vacancy_A": 6.0}]}, "monoclinic (P2₁/c)": {"search": "PET-MAD relaxed 14 starts, of which 4 kept this phase, and r²SCAN+rVV10 refined 5.", "r²SCAN+rVV10": {"a_b_c_A": [5.134, 5.296, 5.002], "angles_deg": [89.3, 93.2, 89.3], "volume_per_cation_site_A3": 33.94, "by_element": {"La": {"coordination": 6.6, "bond_A": 2.389, "bader_charge_e": 2.14}, "Hf": {"coordination": 6.4, "bond_A": 2.111, "bader_charge_e": 2.7}, "O": {"coordination": 3.2, "bond_A": 2.122, "bader_charge_e": -1.36}}, "mean_stress_in_the_plane_GPa": -7.3}, "r²SCAN": {"a_b_c_A": [5.161, 5.306, 5.016], "angles_deg": [89.3, 93.1, 89.2]}, "PBEsol": {"a_b_c_A": [5.129, 5.295, 4.996], "angles_deg": [89.3, 93.2, 89.2]}, "LDA": {"a_b_c_A": [5.073, 5.255, 4.954], "angles_deg": [89.3, 93.3, 89.2]}, "gap_eV": {"r²SCAN+rVV10": 4.3, "r²SCAN": 4.37, "PBEsol": 3.76, "LDA": 3.7, "HSE06": 5.4}, "last_filled_and_first_empty_levels'_shifts_from_the_polar_phase_eV": {"HSE06": [-0.06, -0.3]}, "lowest_sites_found": [{"what": "anion vacancy", "bonded_sites": ["Hf", "Hf", "La"], "nearest_dopant_A": 2.1, "nearest_vacancy_A": 5.6}, {"what": "anion vacancy", "bonded_sites": ["Hf", "Hf", "Hf"], "nearest_dopant_A": 3.4, "nearest_vacancy_A": 5.6}]}, "antipolar orthorhombic (Pbca)": {"search": "PET-MAD relaxed 22 starts, of which 22 kept this phase, and r²SCAN+rVV10 refined 4.", "r²SCAN+rVV10": {"a_b_c_A": [5.274, 5.059, 5.154], "angles_deg": [90.3, 89.8, 90.3], "volume_per_cation_site_A3": 34.38, "by_element": {"La": {"coordination": 7.0, "bond_A": 2.42, "bader_charge_e": 2.15}, "Hf": {"coordination": 6.5, "bond_A": 2.129, "bader_charge_e": 2.72}, "O": {"coordination": 3.2, "bond_A": 2.14, "bader_charge_e": -1.37}}, "mean_stress_in_the_plane_GPa": 0.7}, "r²SCAN": {"a_b_c_A": [5.289, 5.075, 5.17], "angles_deg": [90.2, 89.9, 90.4]}, "PBEsol": {"a_b_c_A": [5.265, 5.059, 5.15], "angles_deg": [90.3, 89.9, 90.3]}, "LDA": {"a_b_c_A": [5.218, 5.018, 5.104], "angles_deg": [90.3, 89.9, 90.3]}, "gap_eV": {"r²SCAN+rVV10": 4.37, "r²SCAN": 4.38, "PBEsol": 3.87, "LDA": 3.86, "HSE06": 5.48}, "last_filled_and_first_empty_levels'_shifts_from_the_polar_phase_eV": {"HSE06": [-0.16, -0.32]}, "lowest_sites_found": [{"what": "anion vacancy", "bonded_sites": ["Hf", "Hf", "La"], "nearest_dopant_A": 2.0, "nearest_vacancy_A": 6.6}, {"what": "anion vacancy", "bonded_sites": ["Hf", "Hf", "La"], "nearest_dopant_A": 2.0, "nearest_vacancy_A": 6.6}]}, "tetragonal (P4₂/nmc)": {"search": "PET-MAD relaxed 19 starts, of which 19 kept this phase, and r²SCAN+rVV10 refined 3.", "r²SCAN+rVV10": {"a_b_c_A": [5.184, 5.134, 5.152], "angles_deg": [89.5, 90.9, 90.5], "volume_per_cation_site_A3": 34.27, "by_element": {"La": {"coordination": 7.6, "bond_A": 2.443, "bader_charge_e": 2.15}, "Hf": {"coordination": 6.6, "bond_A": 2.134, "bader_charge_e": 2.73}, "O": {"coordination": 3.3, "bond_A": 2.15, "bader_charge_e": -1.37}}, "mean_stress_in_the_plane_GPa": -0.3, "rms_shift_from_the_pure_phase_A": 0.35, "share_of_Hf_and_Zr_with_eight_bonds_of_those_that_vacancies_allow": 0.38}, "r²SCAN": {"a_b_c_A": [5.197, 5.148, 5.169], "angles_deg": [89.4, 90.9, 90.6]}, "PBEsol": {"a_b_c_A": [5.176, 5.128, 5.149], "angles_deg": [89.5, 90.9, 90.5]}, "LDA": {"a_b_c_A": [5.134, 5.083, 5.099], "angles_deg": [89.6, 90.9, 90.5]}, "gap_eV": {"r²SCAN+rVV10": 4.51, "r²SCAN": 4.56, "PBEsol": 4.02, "LDA": 3.93, "HSE06": 5.69}, "last_filled_and_first_empty_levels'_shifts_from_the_polar_phase_eV": {"HSE06": [-0.05, 0.01]}, "note": "It's nearer to the cubic phase than to the tetragonal one, and that shift is from the cubic one.", "lowest_sites_found": [{"what": "anion vacancy", "bonded_sites": ["Hf", "Hf", "Hf", "Hf"], "nearest_dopant_A": 4.3, "nearest_vacancy_A": 6.3}, {"what": "anion vacancy", "bonded_sites": ["Hf", "Hf", "Hf", "Hf"], "nearest_dopant_A": 4.2, "nearest_vacancy_A": 6.3}]}, "non-polar orthorhombic (Pbcn)": {"search": "PET-MAD relaxed 6 starts, of which 0 kept this phase, and r²SCAN+rVV10 refined 1.", "not_found": "In r²SCAN+rVV10 it relaxed to a structure nearer to the polar phase. It ended 0.36 Å rms from the pure polar phase, with 6 atoms over 0.7 Å from its sites, and 38% of the way to the tetragonal phase. That end lies at +12.3 meV per formula unit from the polar phase."}, "best-oriented polar": {"search": "PET-MAD relaxed 22 starts, of which 22 kept this phase, and r²SCAN+rVV10 refined 4.", "r²SCAN+rVV10": {"a_b_c_A": [5.258, 5.145, 5.105], "angles_deg": [89.9, 90.6, 89.6], "volume_per_cation_site_A3": 34.52, "by_element": {"La": {"coordination": 7.4, "bond_A": 2.441, "bader_charge_e": 2.15}, "Hf": {"coordination": 6.4, "bond_A": 2.125, "bader_charge_e": 2.72}, "O": {"coordination": 3.2, "bond_A": 2.138, "bader_charge_e": -1.37}}, "mean_stress_in_the_plane_GPa": 0.2}, "r²SCAN": {"a_b_c_A": [5.277, 5.157, 5.119], "angles_deg": [89.9, 90.6, 89.6]}, "PBEsol": {"a_b_c_A": [5.25, 5.142, 5.101], "angles_deg": [89.9, 90.6, 89.6]}, "LDA": {"a_b_c_A": [5.199, 5.103, 5.059], "angles_deg": [89.9, 90.6, 89.6]}, "gap_eV": {"r²SCAN+rVV10": 4.46, "r²SCAN": 4.5, "PBEsol": 3.95, "LDA": 3.89, "HSE06": 5.62}, "last_filled_and_first_empty_levels'_shifts_from_the_polar_phase_eV": {"HSE06": [0.0, -0.03]}}}, "r²SCAN+rVV10_structure_of_the_polar_phase": {"cell_A": [[10.517, -0.003, 0.019], [-0.02, 10.185, 0.019], [-0.02, -0.003, 10.311]], "fractional_positions": {"La": "0.0067 0.9992 0.0087; 0.2423 0.4919 0.2442; 0.4992 0.4833 0.5027; 0.5083 0.7714 0.7441", "Hf": "0.0035 0.0118 0.4930; 0.9713 0.2499 0.2554; 0.9800 0.2486 0.7482; 0.0177 0.5079 0.0103; 0.0112 0.5131 0.5093; 0.9829 0.7389 0.2568; 0.0114 0.7426 0.7636; 0.2284 0.0099 0.2581; 0.2193 0.0087 0.7347; 0.2632 0.2315 0.9838; 0.2549 0.2397 0.4932; 0.2484 0.5164 0.7382; 0.2698 0.7378 0.9961; 0.2621 0.7473 0.4966; 0.5102 0.0123 0.0096; 0.5008 0.0084 0.4901; 0.5121 0.2412 0.2548; 0.4793 0.2165 0.7481; 0.5145 0.5084 0.9829; 0.4831 0.7434 0.2478; 0.7359 0.0028 0.2556; 0.7457 0.9990 0.7722; 0.7609 0.2496 0.0002; 0.7609 0.2531 0.5016; 0.7303 0.5181 0.2444; 0.7643 0.5181 0.7610; 0.7649 0.7411 0.9973; 0.7564 0.7382 0.4975", "O": "0.1493 0.1542 0.1307; 0.1090 0.1539 0.3731; 0.1153 0.1498 0.6183; 0.1240 0.1571 0.8642; 0.0423 0.4163 0.1892; 0.1671 0.4114 0.4571; 0.0770 0.4143 0.6967; 0.1956 0.4122 0.9930; 0.1191 0.6691 0.1181; 0.1050 0.6505 0.3852; 0.1395 0.6497 0.6286; 0.1276 0.6231 0.8750; 0.0627 0.9151 0.2146; 0.1770 0.9218 0.4370; 0.0482 0.9130 0.6646; 0.1633 0.8741 0.8848; 0.3950 0.1507 0.1166; 0.3685 0.1023 0.3685; 0.3625 0.1149 0.6133; 0.3611 0.0894 0.8671; 0.3813 0.3412 0.3613; 0.3408 0.3554 0.6539; 0.4231 0.3417 0.9021; 0.3922 0.6199 0.1120; 0.3601 0.6300 0.3670; 0.3719 0.6210 0.6228; 0.3722 0.6045 0.8713; 0.3134 0.8576 0.1705; 0.4299 0.8439 0.4254; 0.3181 0.8650 0.6564; 0.4204 0.8514 0.9416; 0.6429 0.1391 0.1323; 0.6147 0.1362 0.3907; 0.6149 0.1444 0.8846; 0.5450 0.4043 0.1497; 0.6627 0.3767 0.3745; 0.6000 0.2893 0.6178; 0.6759 0.4029 0.9036; 0.6317 0.6456 0.1204; 0.6185 0.6489 0.3671; 0.6543 0.5966 0.6227; 0.6361 0.6381 0.8775; 0.5637 0.9157 0.1824; 0.6704 0.9026 0.4205; 0.5722 0.0206 0.6754; 0.6602 0.9026 0.9288; 0.8770 0.1259 0.1351; 0.8588 0.1116 0.3786; 0.8607 0.1090 0.6269; 0.8610 0.1287 0.8739; 0.8073 0.3578 0.1613; 0.9186 0.3490 0.4268; 0.8339 0.3628 0.6614; 0.9301 0.3551 0.9195; 0.8780 0.6149 0.1265; 0.8608 0.6001 0.3778; 0.8987 0.6334 0.6342; 0.8849 0.6157 0.8840; 0.8253 0.8566 0.1556; 0.9144 0.8458 0.4256; 0.7383 0.8353 0.6666; 0.8880 0.8592 0.8734"}}, "notes_on_the_results": {"doubts": ["The cell that is listed as the monoclinic phase is strongly distorted, and lies 26% of the way to the antipolar phase.", "The cell that is listed as tetragonal is so only on average. It has distorted with the cell's own period, and only 38% of the Hf and Zr that could have eight bonds keep them. An undistorted tetragonal phase would lie higher."]}, "run_times": ["one phase's search with PET-MAD, and its r²SCAN+rVV10 relaxations in our DFT code, 4 runs (94 atoms): 1,418 to 2,703 s each on 4 vCPUs (AMD EPYC, Intel Xeon).", "one phase's search with PET-MAD, and its r²SCAN+rVV10 relaxations in our DFT code, 6 runs (94 atoms): 1,472 to 4,107 s each on 8 vCPUs (AMD EPYC).", "tighter r²SCAN+rVV10 relaxations of the phases in our DFT code, 6 runs (94 atoms): 66 to 634 s each on 8 vCPUs (AMD EPYC 9755, Intel Xeon, Intel Xeon 6975P-C).", "one phase's r²SCAN+rVV10 relaxations in our DFT code as a clamped film, with starts and steps from PET-MAD, 7 runs (94 atoms): 259 to 782 s each on 8 vCPUs (AMD EPYC, AMD EPYC 9755, Intel Xeon).", "r²SCAN+rVV10 single points in our DFT code, with a search for lower electronic states and Bader charges (94 atoms): 1,224 s on 8 vCPUs (AMD EPYC).", "the phases, bands and saddle relaxed again in r²SCAN, in our DFT code, with steps from PET-MAD, 2 runs (94 atoms): 116 to 1,330 s each on 8 vCPUs (AMD EPYC, AMD EPYC 9755).", "tighter r²SCAN relaxations of the phases in our DFT code, 2 runs (94 atoms): 79 to 273 s each on 8 vCPUs (AMD EPYC, AMD EPYC 9755).", "r²SCAN single points in our DFT code, with a search for lower electronic states (94 atoms): 514 s on 8 vCPUs (AMD EPYC).", "the phases, bands and saddle relaxed again in PBEsol, in our DFT code, with steps from PET-MAD, 2 runs (94 atoms): 112 to 939 s each on 8 vCPUs (AMD EPYC, AMD EPYC 9755).", "tighter PBEsol relaxations of the phases in our DFT code, 2 runs (94 atoms): 62 to 217 s each on 8 vCPUs (AMD EPYC 9755, Intel Xeon).", "PBEsol single points in our DFT code, with a search for lower electronic states (94 atoms): 234 s on 8 vCPUs (Intel Xeon).", "the phases, bands and saddle relaxed again in LDA, in our DFT code, with steps from PET-MAD, 2 runs (94 atoms): 156 to 1,037 s each on 8 vCPUs (AMD EPYC 9755, Intel Xeon).", "tighter LDA relaxations of the phases in our DFT code, 2 runs (94 atoms): 63 to 273 s each on 8 vCPUs (AMD EPYC, AMD EPYC 9755).", "LDA single points in our DFT code, with a search for lower electronic states (94 atoms): 109 s on 8 vCPUs (AMD EPYC).", "HSE06 single points in our DFT code, with a search for lower electronic states, 2 runs (94 atoms): 58 to 67 s each on one H100."]}